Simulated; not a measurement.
{"formula": "Ba4AgTa3O12", "space_group": "Im-3m", "property": "electric field gradients and quadrupole couplings", "method": {"name": "r²SCAN", "program": "dft", "known_error": "In our tests on 74 crystals, 83 quadrupole couplings of various elements lay typically 10% from the measured ones, and within 25% four times in five, though small ones can be far off."}, "notes": ["The gradients are for atoms at rest. Vzz is the tensor's principal value of largest size. A coupling is the size of eQVzz/h, for the isotope's tabulated quadrupole moment Q (Stone, IAEA, INDC(NDS)-0833, 2021). A site's number counts its element's sites in the structure's order.", "Spin–orbit coupling is left out, which can move the gradients at and beside Ta. In our tests it moved some heavy elements' by next to nothing, and Bi's in Bi₂Se₃ by over half.", "The remaining notes are on the crystal's structure and ground state.", "r²SCAN puts Cu's and Ag's filled d levels too high, so such a compound's gap is typically 0.8 to 1.5 eV too narrow, and can close.", "With spin–orbit coupling a gap in r²SCAN is usually too narrow, so it needn't be nearer the real one than the gap without."], "structure": {"cell": {"a": 8.354}, "sites": [["Ag", "2a", 0, 0, 0], ["Ba", "8c", 0.25, 0.25, 0.25], ["Ta", "6b", 0, 0.5, 0.5], ["O", "12d", 0.25, 0, 0.5], ["O", "12e", 0.275, 0, 0]], "relaxed_in": "r²SCAN", "starting_structure": "a calculated one from the Alexandria database"}, "values": {"sites": {"Ag": {"Vzz_1e21_V_per_m2": 0.0}, "Ba": {"Vzz_1e21_V_per_m2": -0.49, "asymmetry": 0.0, "isotope": "137Ba", "quadrupole_coupling_size_MHz": 2.77, "highest_NQR_line_MHz": 1.39}, "Ta": {"Vzz_1e21_V_per_m2": -81.1, "asymmetry": 0.0, "isotope": "181Ta", "quadrupole_coupling_size_MHz": 6214, "highest_NQR_line_MHz": 1332}, "O1": {"Vzz_1e21_V_per_m2": 3.76, "asymmetry": 0.0, "Vzz_axis": "along ⟨100⟩ (towards a neighbouring Ta)", "isotope": "17O", "quadrupole_coupling_size_MHz": 2.33, "highest_NQR_line_MHz": 0.698}, "O2": {"Vzz_1e21_V_per_m2": -3.69, "asymmetry": 0.0, "Vzz_axis": "along ⟨100⟩ (towards a neighbouring Ta)", "isotope": "17O", "quadrupole_coupling_size_MHz": 2.28, "highest_NQR_line_MHz": 0.684}}}, "ground_state": {"method": "r²SCAN", "program": "dft", "energy_above_hull_meV_per_atom": 82, "magnetic_order": "none"}, "notes_on_the_results": {"notes": ["By Löwdin's projections, O1's p orbital along the axis of Vzz holds 1.61 electrons, and the two across it 1.69 each on average; O2's p orbital along the axis of Vzz holds 1.70 electrons, and the two across it 1.63 each on average. These counts move charge from anions to cations, so they compare only between sites with like neighbours, and to about 0.03 electron. In our tests an imbalance of under 0.2 electron followed the gradient poorly."]}, "run_times": {"this_property": ["r²SCAN single point with electric field gradients (20 atoms, 5×5×5 k-mesh): 11 s on 4 vCPUs (AMD EPYC).", "r²SCAN single point (20 atoms, 5×5×5 k-mesh): 13 s on 4 vCPUs (AMD EPYC).", "Together these used 96 vCPU-seconds."]}}